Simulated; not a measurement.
{"formula": "SrNb2O4", "space_group": "Pbcm", "property": "vacancy", "of": {"defect": "Sr vacancy", "charge": 0}, "method": {"name": "r²SCAN supercell, relaxed in a fixed cell", "program": "dft", "known_error": "In 25 pure metals the vacancy's energy was 0.3 eV from the measured one on average and up to 1.1 eV off, and five vacancies other than O's in compounds with a gap were 0.2 to 1.1 eV too low; no alloy or metallic compound was checked, and of magnetic compounds only two oxides, whose O vacancies were 0.3 and 0.9 eV too high."}, "notes": ["It is in a supercell of 112 atoms that repeats every 11.8 Å.", "In the compound the chemical potential of Sr is at most its element's, and wherever it is lower, the vacancy costs less by as much.", "Only the neutral defect was calculated, though in a crystal with a gap a charged one may cost less.", "The remaining notes are on the crystal's structure and ground state.", "The gap in r²SCAN is typically 20 to 30% too narrow, by our tests."], "caution": "Some of these results are doubtful; see the notes after them.", "structure": {"cell": {"a": 5.092, "b": 12.537, "c": 5.879}, "sites": [["Sr", "4d", 0.1987, 0.0036, 0.25], ["Nb", "4c", 0.3454, 0.25, 0], ["Nb", "4d", 0.1572, 0.7472, 0.25], ["O", "4d", 0.4876, 0.6461, 0.25], ["O", "4d", 0.4886, 0.8507, 0.25], ["O", "8e", 0.0093, 0.1445, 0.5044]], "relaxed_in": "r²SCAN", "starting_structure": "a calculated one from the Materials Project"}, "values": {"formation_energy_with_its_atom_put_in_its_element_eV": 3.31, "the_same_with_no_atom_moved_eV": 4.2, "element_as": "fcc Sr (space group Fm-3m, ferromagnetic in r²SCAN, unlike the real metal; the moments lower that metal by about 8 meV per Sr atom)", "change_of_net_moment_muB": 0.0}, "ground_state": {"method": "r²SCAN", "program": "dft", "energy_above_hull_meV_per_atom": 0, "magnetic_order": "none"}, "notes_on_the_results": {"notes": ["Relaxing moves the nearest atoms: 6 O by 0.07 Å outwards on average.", "The crystal's gap in r²SCAN is 1.34 eV, and the vacancy leaves 2.0 holes in the valence band or near it. Electrons or holes crowd the band of so small a cell, and an estimate of that, 0.41 eV, has been taken off the energy. Even so, the vacancy's energy can lie 0.5 eV from a lone one's.", "Many real oxides, nitrides and halides trap a hole on one or two anions beside a cation's vacancy, and a functional without exact exchange tends to spread it. So such a vacancy's empty levels may lie much deeper in the gap, and nothing here shows that it is a shallow acceptor.", "A learned potential (PET-OMat) gave DFT its first guess, and found no other low minimum by pushing the atoms around this vacancy. From the undistorted crystal, DFT reached the same energy. Four further starting structures for DFT had a new bond between two of the vacancy's anions. Those gave no clearly lower form."]}, "run_times": {"this_property": ["The learned potential PET-OMat, relaxations of a supercell with a vacancy (111 atoms, 1 defect position): 56 s on 16 vCPUs (Intel Xeon).", "r²SCAN relaxation in a fixed cell, 7 runs (6 k-points): from 48 s (111 atoms, 4 steps) to 1.8 min (111 atoms, 8 steps) on 16 vCPUs (AMD EPYC), summing to 8.2 min.", "r²SCAN single point, 15 runs: from 9 s (28 atoms, 108 k-points) to 2.0 min (111 atoms, 6 k-points, spin-polarised) on 16 vCPUs (AMD EPYC), summing to 21 min.", "r²SCAN single point (28 atoms, 24 k-points): 17 s on 4 vCPUs (AMD EPYC).", "Together these used 7.9 vCPU-hours.", "Its runs, timed or not, include those on the perfect crystal, but not any shared ones behind its element's energy."]}}